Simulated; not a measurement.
{"formula": "PbO2", "space_group": "P4_2/mnm", "property": "relaxed structure and ground state", "method": {"name": "vdW-DF-cx", "program": "VASP 6.6.1", "in_general": "The crystal is relaxed with density functional theory in VASP, a plane-wave PAW code, using vdW-DF-cx, a nonlocal van der Waals functional, with spin. DFT starts from a learned potential's guess (PET-MAD or PET-OMat) where that lies near the starting structure, and from the starting structure too where the guess goes far. A few collinear magnetic orders are tried wherever a moment survives, and the relaxation keeps the starting symmetry unless such an order lowers it. All this is at 0 K, for perfectly ordered crystals, without zero-point energy, spin–orbit coupling or a Hubbard U. VASP gives the energies, forces and stresses, and our own optimiser moves the atoms and the cell, with the stress corrected for the finite cutoff."}, "structure": {"cell": {"a": 5.008, "c": 3.432}, "sites": [["Pb", "2a", 0, 0, 0], ["O", "4f", 0.3075, 0.3075, 0]], "relaxed_in": "vdW-DF-cx", "starting_structure": "a measured one from the Crystallography Open Database", "before_relaxation": {"space_group": "P4_2/mnm", "cell": {"a": 4.958, "c": 3.388}, "sites": [["Pb", "2a", 0, 0, 0], ["O", "4f", 0.3072, 0.3072, 0]]}}, "values": {"volume_Å3_per_atom": 14.35, "density_g_per_cm3": 9.23, "formation_energy_eV_per_atom": -0.882, "band_gap_eV": 0.0, "magnetic_order": "none"}, "measured": ["Measured at an unlisted temperature: a = 4.958 Å and c = 3.388 Å (Bolzan et al., Acta Crystallographica B, 1997; COD 9014175). The relaxed volume is 3.4% larger. In the measured cell, the relaxed fractional coordinates put every atom within 0.01 Å of its measured place."], "notes_on_the_results": {"notes": ["Relaxed PbO₂: space group P4_2/mnm, 6 atoms in the primitive cell, 14.35 Å³ per atom, 9.23 g/cm³", "Neighbours: Pb has 6 O (2 at 2.18 and 4 at 2.19 Å) [PbO₆ octahedron, angles 77 to 103°]. O has 3 Pb (1 at 2.18 and 2 at 2.19 Å). The shortest Pb–Pb distance is 3.43 Å.", "Formation energy: −0.882 eV per atom, from fcc Pb (space group Fm-3m) and O₂ molecules.", "Magnetism: no moments survive from a start with parallel spins.", "Band gap (vdW-DF-cx): none, or under 0.05 eV, as the valence and conduction bands touch or nearly do. The density of states at the Fermi level, averaged over about 0.1 eV, is 0.08 per eV per atom."]}, "run_times": {"this_calculation": ["VASP, vdW-DF-cx single point, 2 runs (6 atoms): 28 s (54 k-points, spin-polarised, light settings) and 41 s (216 k-points) on 16 vCPUs (AMD EPYC).", "The learned potential PET-OMat, finite-difference Hessian to precondition DFT's relaxation (6 atoms): 8 s on 4 vCPUs (Intel Xeon).", "VASP, vdW-DF-cx relaxation (6 atoms, 175 k-points, 3 steps): 63 s on 16 vCPUs (AMD EPYC).", "VASP, vdW-DF-cx single point with band energies (6 atoms, 216 k-points, bands at 663 k-points): 2.9 min on 16 vCPUs (AMD EPYC).", "Together these used 81 vCPU-minutes."]}}